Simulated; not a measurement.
{"series": "Ions by the loss of Br from CHFₙBr, in the gas", "what_changes": "the number of F ligands, n", "about": "These values are gathered from the members' own records, and the series may have further members that aren't given here. A pair of members is compared in the methods that have both. The methods disagree on it if two put it in opposite orders, each by more than any stated margin, and it's otherwise too close to tell if one is within that margin. Signs are counted likewise. A percentage is null where the mean size is within the margin. Agreement between methods doesn't show that they're right.", "quantities": [{"quantity": "the threshold at 0 K of dissociative attachment, with the electron on what is lost, in eV", "methods_and_checks": ["A threshold is the least energy that an electron has to bring for the parts at rest, with no barrier or resonance calculated, and a negative one means that the step gives out energy. Single points in PySCF, in a triple-zeta basis with diffuse functions (quadruple zeta for CCSD(T)), on ωB97X-D3(BJ) structures, with a shared spin–orbit shift and, unless the value is vertical, zero-point energy. A member may never have been made. Each ion has the lowest form that any start reached. Other isomers weren't searched for, and may lie lower. Thresholds of attachment aren't checked against measurements."], "members": [{"member": "e⁻ + CHBr → CH + Br⁻", "note": "The methods disagree on the spin of CHBr: the triplet is lower in PBE0-D3(BJ), by up to 0.05 eV. The relaxed CHBr is taken as the singlet in every method. In the reference determinant of CCSD(T), CHBr is a mixture of spins (⟨S²⟩ is 0.43, against 0.00 for a pure singlet), which makes CCSD(T) less sure.", "ωB97M-V": 0.08, "PBE0-D3(BJ)": 0.18, "r²SCAN-D4": 0.34, "B2GP-PLYP-D3(BJ)": 0.01, "CCSD(T)": 0.01}, {"member": "e⁻ + CHFBr → CHF + Br⁻", "ωB97M-V": -0.58, "PBE0-D3(BJ)": -0.15, "r²SCAN-D4": -0.22, "B2GP-PLYP-D3(BJ)": -0.43, "CCSD(T)": -0.59}, {"member": "e⁻ + CHF2Br → CHF2 + Br⁻", "ωB97M-V": -0.31, "PBE0-D3(BJ)": -0.35, "r²SCAN-D4": -0.44, "B2GP-PLYP-D3(BJ)": -0.4, "CCSD(T)": -0.33}], "agreement": {"margin": 0.05, "all methods": {"on_each_member's_sign": {"agree": 2, "disagree": 0, "too_close_to_tell": 1}, "on_each_pair's_order": {"agree": 2, "disagree": 1}}, "PBE0-D3(BJ) against ωB97M-V": {"on_each_member's_sign": {"agree": 3, "disagree": 0}, "on_each_pair's_order": {"agree": 2, "disagree": 1}, "mean_difference": 0.163, "mean_absolute_difference_as_percent_of_the_mean_size": 58.8, "mean_absolute_difference_in_changes_between_members_as_percent_of_their_mean_size": 71.2}, "r²SCAN-D4 against ωB97M-V": {"on_each_member's_sign": {"agree": 3, "disagree": 0}, "on_each_pair's_order": {"agree": 2, "disagree": 1}, "mean_difference": 0.163, "mean_absolute_difference_as_percent_of_the_mean_size": 77.3, "mean_absolute_difference_in_changes_between_members_as_percent_of_their_mean_size": 74.2}, "B2GP-PLYP-D3(BJ) against ωB97M-V": {"on_each_member's_sign": {"agree": 2, "disagree": 0, "too_close_to_tell": 1}, "on_each_pair's_order": {"agree": 2, "disagree": 0, "too_close_to_tell": 1}, "mean_difference": -0.00333, "mean_absolute_difference_as_percent_of_the_mean_size": 32.0, "mean_absolute_difference_in_changes_between_members_as_percent_of_their_mean_size": 36.4}, "CCSD(T) against ωB97M-V": {"on_each_member's_sign": {"agree": 2, "disagree": 0, "too_close_to_tell": 1}, "on_each_pair's_order": {"agree": 3, "disagree": 0}, "mean_difference": -0.0333, "mean_absolute_difference_as_percent_of_the_mean_size": 10.3, "mean_absolute_difference_in_changes_between_members_as_percent_of_their_mean_size": 9.1}}}, {"quantity": "the threshold at 0 K of dissociative ionisation, in eV", "methods_and_checks": ["A threshold is the least energy that an electron has to bring for the parts at rest, with no barrier or resonance calculated, and a negative one means that the step gives out energy. Single points in PySCF, in a triple-zeta basis with diffuse functions (quadruple zeta for CCSD(T)), on ωB97X-D3(BJ) structures, with a shared spin–orbit shift and, unless the value is vertical, zero-point energy. A member may never have been made. Each ion has the lowest form that any start reached. Other isomers weren't searched for, and may lie lower. The check that follows covers only the members that are marked as within it. On 16 measured thresholds of dissociative ionisation (of halomethanes, three hydrides and three carbonyls), ωB97M-V is off by a mean of 0.25 eV (2.1%), which passes the limit of 3% that was set beforehand, as do its trends."], "members": [{"member": "e⁻ + CHBr → CH⁺ + Br + 2 e⁻", "note": "It's within the check. The methods disagree on the spin of CHBr: the triplet is lower in PBE0-D3(BJ), by up to 0.05 eV. The relaxed CHBr is taken as the singlet in every method. In the reference determinant of CCSD(T), CHBr is a mixture of spins (⟨S²⟩ is 0.43, against 0.00 for a pure singlet), which makes CCSD(T) less sure.", "ωB97M-V": 13.98, "PBE0-D3(BJ)": 14.43, "r²SCAN-D4": 14.61, "B2GP-PLYP-D3(BJ)": 14.02, "CCSD(T)": 13.86}, {"member": "e⁻ + CHF2Br → CHF2⁺ + Br + 2 e⁻", "note": "It's within the check.", "ωB97M-V": 11.51, "PBE0-D3(BJ)": 11.69, "r²SCAN-D4": 11.71, "B2GP-PLYP-D3(BJ)": 11.55, "CCSD(T)": 11.6}], "agreement": {"margin": 0.05, "all methods": {"on_each_member's_sign": {"agree": 2, "disagree": 0}, "on_each_pair's_order": {"agree": 1, "disagree": 0}}, "PBE0-D3(BJ) against ωB97M-V": {"on_each_member's_sign": {"agree": 2, "disagree": 0}, "on_each_pair's_order": {"agree": 1, "disagree": 0}, "mean_difference": 0.315, "mean_absolute_difference_as_percent_of_the_mean_size": 2.5, "mean_absolute_difference_in_changes_between_members_as_percent_of_their_mean_size": 10.9}, "r²SCAN-D4 against ωB97M-V": {"on_each_member's_sign": {"agree": 2, "disagree": 0}, "on_each_pair's_order": {"agree": 1, "disagree": 0}, "mean_difference": 0.415, "mean_absolute_difference_as_percent_of_the_mean_size": 3.3, "mean_absolute_difference_in_changes_between_members_as_percent_of_their_mean_size": 17.4}, "B2GP-PLYP-D3(BJ) against ωB97M-V": {"on_each_member's_sign": {"agree": 2, "disagree": 0}, "on_each_pair's_order": {"agree": 1, "disagree": 0}, "mean_difference": 0.04, "mean_absolute_difference_as_percent_of_the_mean_size": 0.3, "mean_absolute_difference_in_changes_between_members_as_percent_of_their_mean_size": 0.0}, "CCSD(T) against ωB97M-V": {"on_each_member's_sign": {"agree": 2, "disagree": 0}, "on_each_pair's_order": {"agree": 1, "disagree": 0}, "mean_difference": -0.015, "mean_absolute_difference_as_percent_of_the_mean_size": 0.8, "mean_absolute_difference_in_changes_between_members_as_percent_of_their_mean_size": 8.5}}}, {"quantity": "the threshold at 0 K of dissociative attachment, with the electron on what remains, in eV", "methods_and_checks": ["A threshold is the least energy that an electron has to bring for the parts at rest, with no barrier or resonance calculated, and a negative one means that the step gives out energy. Single points in PySCF, in a triple-zeta basis with diffuse functions (quadruple zeta for CCSD(T)), on ωB97X-D3(BJ) structures, with a shared spin–orbit shift and, unless the value is vertical, zero-point energy. A member may never have been made. Each ion has the lowest form that any start reached. Other isomers weren't searched for, and may lie lower. Thresholds of attachment aren't checked against measurements."], "members": [{"member": "e⁻ + CHBr → CH⁻ + Br", "note": "The methods disagree on the spin of CHBr: the triplet is lower in PBE0-D3(BJ), by up to 0.05 eV. The relaxed CHBr is taken as the singlet in every method. In the reference determinant of CCSD(T), CHBr is a mixture of spins (⟨S²⟩ is 0.43, against 0.00 for a pure singlet), which makes CCSD(T) less sure.", "ωB97M-V": 2.07, "PBE0-D3(BJ)": 2.05, "r²SCAN-D4": 2.14, "B2GP-PLYP-D3(BJ)": 2.05, "CCSD(T)": 2.07}, {"member": "e⁻ + CHF2Br → CHF2⁻ + Br", "ωB97M-V": 2.17, "PBE0-D3(BJ)": 2.43, "r²SCAN-D4": 2.42, "B2GP-PLYP-D3(BJ)": 2.24, "CCSD(T)": 2.22}], "agreement": {"margin": 0.05, "all methods": {"on_each_member's_sign": {"agree": 2, "disagree": 0}, "on_each_pair's_order": {"agree": 1, "disagree": 0}}, "PBE0-D3(BJ) against ωB97M-V": {"on_each_member's_sign": {"agree": 2, "disagree": 0}, "on_each_pair's_order": {"agree": 1, "disagree": 0}, "mean_difference": 0.12, "mean_absolute_difference_as_percent_of_the_mean_size": 6.6, "mean_absolute_difference_in_changes_between_members_as_percent_of_their_mean_size": 280.0}, "r²SCAN-D4 against ωB97M-V": {"on_each_member's_sign": {"agree": 2, "disagree": 0}, "on_each_pair's_order": {"agree": 1, "disagree": 0}, "mean_difference": 0.16, "mean_absolute_difference_as_percent_of_the_mean_size": 7.5, "mean_absolute_difference_in_changes_between_members_as_percent_of_their_mean_size": 180.0}, "B2GP-PLYP-D3(BJ) against ωB97M-V": {"on_each_member's_sign": {"agree": 2, "disagree": 0}, "on_each_pair's_order": {"agree": 1, "disagree": 0}, "mean_difference": 0.025, "mean_absolute_difference_as_percent_of_the_mean_size": 2.1, "mean_absolute_difference_in_changes_between_members_as_percent_of_their_mean_size": 90.0}, "CCSD(T) against ωB97M-V": {"on_each_member's_sign": {"agree": 2, "disagree": 0}, "on_each_pair's_order": {"agree": 1, "disagree": 0}, "mean_difference": 0.025, "mean_absolute_difference_as_percent_of_the_mean_size": 1.2, "mean_absolute_difference_in_changes_between_members_as_percent_of_their_mean_size": 50.0}}}]}